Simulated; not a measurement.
{"formula": "V3OF11", "space_group": "Pc", "property": "spontaneous polarisation and its reversal", "method": {"name": "r²SCAN+U+rVV10 (U = 1 eV on V), by the Berry phase along a path from a relaxed non-polar structure, at 0 K", "program": "The DFT code, with our own scripts for that structure, the path, the branch and the barrier", "known_error": "In our tests on 22 ferroelectric phases, the polarisation at 0 K was typically 28% from the one measured at finite temperature and usually too high, by half or more in all five with barriers under 5 meV per atom. At worst it was 6.6 times the measured one in SrBi₂Ta₂O₉ and 3.5 times in Sn₂P₂S₆, or 1.9 and 2.3 times other published values, which we took up only after seeing those misses. No measurement tests the barrier or the field."}, "notes": ["The polarisation is the change from the reference, a non-polar structure halfway to the reversed crystal, on the one branch that the Berry phase follows over 8 points of a path from there to the crystal, which are interpolated and not relaxed. It is the charge that this route carries, and one that moves other atoms, or turns whole molecules, can give another size or the opposite sign.", "The components add as vectors along the cell's oblique axes, and so aren't projections.", "References were sought only in the crystal's primitive cell. An antipolar order that needs a larger cell wasn't tried, and could lie far lower, even below the crystal.", "The remaining notes are on the crystal's structure and ground state.", "In our tests on five chlorides and bromides, the gap in r²SCAN with a U was up to 1.5 eV too narrow. We have tested no fluoride, whose gap may be several eV too narrow.", "r²SCAN+U+rVV10 can choose the wrong magnetic order, or give one to a crystal that really has none.", "A U can give moments to a compound with one d electron that really has none, as it does the metal SrVO₃, and VO₂, whose ions really pair."], "caution": "Some of these results are doubtful; see the notes after them.", "values": {"spontaneous_polarisation_μC_per_cm2": 22.6, "switching_barrier_upper_bound_meV_per_atom": 21.0, "polar_well_depth_upper_bound_meV_per_atom": null, "ideal_switching_field_upper_bound_MV_per_cm": null, "its_components_along_the_axes_μC_per_cm2": {"a": 0.5, "c": 22.7}, "quanta_between_branches_μC_per_cm2": {"a": 61.2, "c": 23.6}, "shifts_along_the_polarisation_Å": {"V1": 0.42, "V2": 0.09, "V3": -0.02, "O": 0.39, "F1": -0.23, "F2": 0.27, "F3": -0.51, "F4": 0.67, "F5": -0.2, "F6": 0.26, "F7": 0.0, "F8": -0.04, "F9": -0.21, "F10": 0.21, "F11": -0.21}, "reference_band_gap_eV": 0.25, "reference_energy_above_the_crystal_meV_per_atom": null, "reference_structure": {"space_group": "P2/c", "cell": {"a": 12.881, "b": 5.285, "c": 5.272, "beta": 101.72}, "sites": [["V", "2e", 0, 0.2211, 0.25], ["V", "4g", 0.331, 0.2498, 0.9252], ["O", "2a", 0, 0, 0], ["F", "2c", 0, 0.5, 0], ["F", "4g", 0.136, 0.2719, 0.3174], ["F", "4g", 0.194, 0.2318, 0.849], ["F", "4g", 0.328, 0.4449, 0.6147], ["F", "4g", 0.3344, 0.0605, 0.2337], ["F", "4g", 0.4681, 0.2535, 0.9826]]}}, "structure": {"cell": {"a": 13.87, "b": 4.945, "c": 5.35, "beta": 98.39}, "sites": [["V", "2a", 0, 0.2336, 0], ["V", "2a", 0.3307, 0.2502, 0.5925], ["V", "2a", 0.6643, 0.25, 0.2593], ["O", "2a", 0.0308, 0.0612, 0.2543], ["F", "2a", 0.1101, 0.3669, 0.9379], ["F", "2a", 0.2131, 0.1273, 0.5716], ["F", "2a", 0.2955, 0.4397, 0.2774], ["F", "2a", 0.3654, 0.0604, 0.9069], ["F", "2a", 0.448, 0.3742, 0.6117], ["F", "2a", 0.5467, 0.1265, 0.2379], ["F", "2a", 0.6296, 0.4397, 0.944], ["F", "2a", 0.699, 0.0607, 0.5737], ["F", "2a", 0.7818, 0.372, 0.2781], ["F", "2a", 0.8819, 0.1265, 0.8973], ["F", "2a", 0.9608, 0.4548, 0.6182]], "relaxed_in": "r²SCAN+U+rVV10 (U = 1 eV on V)", "starting_structure": "a calculated one from the Materials Project"}, "ground_state": {"method": "r²SCAN+U+rVV10", "program": "dft", "energy_above_hull_meV_per_atom": 2, "magnetic_order": "antiferromagnetic"}, "notes_on_the_results": {"notes": ["Those differ slightly, which adds to the error of any difference between the runs, and can by itself fail a check.", "Relaxed with its symmetry held, the reference came out 18.6 meV per atom above the crystal. It is given with its own axes, origin and order of sites.", "The shifts of the crystal's sites run from the reference to the crystal, and are measured from the mean of the F atoms. The largest shift in any direction is 1.03 Å, of F.", "The path has a hump, 57% of the way from the crystal to the reference. It may be far smaller or absent on a better path, and another route could be easier. Without the hump, the barrier would be the reference's own height.", "The ideal field, which is too unsure to be given as a value, came out as at most 56.9 MV/cm, from the path's steepest slope of the energy against the polarisation, with the whole crystal turning over at once. Real crystals switch at far lower fields, by moving the walls between domains, if they don't break down first.", "The path has a gap at every point that was calculated.", "Another reference, in space group P-1, lies 91.2 meV per atom above the crystal. It gives no polarisation, since the electrons' state and its Berry phase couldn't be followed smoothly to it.", "With a U this crystal's electrons have several states, which weren't searched again in the reference. That could therefore lie lower, so its energy, the well's depth and the field aren't given as values. Where a reference slides back into the crystal, it is relaxed again from a symmetric filling of the orbitals, which can leave it tens of meV per atom too high."]}, "run_times": {"this_property": ["r²SCAN+U+rVV10 relaxation, 11 runs (30 atoms, spin-polarised): from 18 s (24 k-points, 2 steps) to 7.1 min (252 k-points, 2 steps) on 16 vCPUs (AMD EPYC), summing to 26 min.", "r²SCAN+U+rVV10 single point (30 atoms, 120 k-points, spin-polarised): 1.8 min on 16 vCPUs (AMD EPYC).", "r²SCAN+U+rVV10 relaxation, with its SCF unconverged (30 atoms, 32 k-points, spin-polarised, 23 steps): 20 min on 16 vCPUs (AMD EPYC).", "r²SCAN+U+rVV10 relaxation, unconverged (30 atoms, 32 k-points, spin-polarised, 30 steps): 58 min on 32 vCPUs (AMD EPYC).", "r²SCAN+U+rVV10 single point with band energies, 4 runs (30 atoms, spin-polarised): from 1.8 min (120 k-points, bands at 31 k-points) to 3.5 min (112 k-points, bands at 227 k-points) on 16 vCPUs (AMD EPYC), summing to 11 min.", "r²SCAN+U+rVV10 single point with Berry-phase polarisation, 13 runs (30 atoms, 50 k-points, spin-polarised): 2.2 to 4.2 min each on 16 vCPUs (AMD EPYC), summing to 44 min.", "r²SCAN+U+rVV10 single point with Berry-phase polarisation, 8 runs (30 atoms, 50 k-points, spin-polarised): 34 s to 2.1 min each on 16 vCPUs (AMD EPYC), summing to 7.1 min.", "Together these used 60 vCPU-hours."]}}